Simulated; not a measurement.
{"material": "amorphous B₁O₁.₀₉N₀.₂₇ on GaN", "family": "amorphous insulators on GaN and silicon carbide", "design": {"channel": "GaN", "host": "B", "guest": null, "share": 0.2, "nitrogen": 0.2}, "what": "one periodic stack of amorphous B₁O₁.₀₉N₀.₂₇ and GaN(0001), with two interfaces", "formula": "Ga120B60H18N138O72", "method": "Quenched from the melt with the learned potential PET-MAD, and partly relaxed in r²SCAN with the channel's inner planes held. The barriers use this stack's line-up, HSE06 edges for the channel, and dielectric-dependent PBE0 edges for the vibrating glass. The channel is two mirrored halves, whose backs are capped with hydrogen and face each other across a gap.", "check_against_measurements": {"summary": "Barriers for holes were compared with 18 photoemission values from three groups, mostly of simple oxides on GaN. A change of insulator within one group's values was 0.63 eV off, against 1.03 eV for predicting no change, but among the metal oxides alone it was hardly better than predicting no change. Barriers for electrons failed the same check (1.6 eV off, no better than no change), and oxynitrides, the interface's own dipole and the other properties are unchecked.", "properties": {"barrier for holes": {"bar": "missed, with an error in a change of 0.63 eV, where 0.5 was allowed and predicting no change gives 1.03", "least_change_taken_as_resolved": "0.65 eV"}}, "failed": {"barrier for electrons": "an error in a change of 1.63 eV, against a bar of 0.50 and 1.60 for predicting no change"}}, "known_limit": "Against 12 measured cases on GaN and SiC, ten of this method's conduction edges were within about 0.8 eV, as often high as low. MgO's was about 3 eV too low, and that of an oxide of Al and Ti 1.5 eV too high. So a change in the barrier for electrons between insulators was no better than predicting none.", "caveats": ["By our own rule, a cell is partly crystallised if its cations' strongest Bragg peak is over half a perfect crystal's. Glassy ones have 0.15 to 0.4 of it, and some lie between.", "The hybrid's gaps of these glasses can miss those of real films by about 2 eV either way. Silica's is 9.9 eV against a measured 8.9 (Afanas'ev and Stesmans, 2000), and MgO's barriers on GaN are 2.3 eV for holes and 0.1 for electrons, against a measured 1.2 and 2.8 (Supardan and colleagues, 2019)."], "quench_ps": 13.8, "partly_crystallised": false, "strongest_bragg_peak_of_the_cations": 0.137, "barriers_ev": {"electrons": 4.633, "holes": 0.58}, "r2scan_gap_at_one_k_point_ev": 0.055, "largest_force_left_ev_angstrom": 0.07, "structure_from_learned_potential": {"lattice_angstrom": [[9.567, 5.524, 0.0], [-9.567, 5.524, 0.0], [0.0, 0.0, 48.622]], "sites_fractional": [["Ga", 0.004, 0.4967, 0.5775], ["Ga", 0.1699, 0.8305, 0.5761], ["Ga", 0.9938, 0.9826, 0.5799], ["Ga", 0.1604, 0.3273, 0.5753], ["Ga", 0.3336, 0.6598, 0.5773], ["Ga", 0.3326, 0.1678, 0.5785], ["Ga", 0.4954, 0.4941, 0.5764], ["Ga", 0.6628, 0.8343, 0.5776], ["Ga", 0.5095, 0.0022, 0.5799], ["Ga", 0.6641, 0.3228, 0.5761], ["Ga", 0.8315, 0.6643, 0.571], ["Ga", 0.8345, 0.1588, 0.5721], ["N", 0.1686, 0.6626, 0.5643], ["N", 0.3384, 0.002, 0.5662], ["N", 0.159, 0.1571, 0.5656], ["N", 0.3285, 0.4914, 0.5632], ["N", 0.4947, 0.8301, 0.5641], ["N", 0.5007, 0.3308, 0.5637], ["N", 0.6631, 0.6643, 0.5649], ["N", 0.8336, 0.9872, 0.5627], ["N", 0.6693, 0.1623, 0.562], ["N", 0.8338, 0.4962, 0.5656], ["N", 0.0012, 0.827, 0.5623], ["N", 0.9992, 0.3321, 0.5622], ["Ga", 0.1674, 0.6661, 0.5238], ["Ga", 0.3355, 0.0011, 0.5247], ["Ga", 0.1652, 0.1646, 0.5243], ["Ga", 0.3324, 0.4992, 0.5232], ["Ga", 0.4991, 0.8337, 0.5241], ["Ga", 0.4997, 0.3327, 0.5236], ["Ga", 0.6648, 0.667, 0.5233], ["Ga", 0.8337, 0.997, 0.5232], ["Ga", 0.6659, 0.1652, 0.5227], ["Ga", 0.8337, 0.498, 0.5234], ["Ga", 0.0015, 0.8347, 0.5226], ["Ga", 0.0004, 0.3338, 0.5226], ["N", 0.0, 0.5, 0.5105], ["N", 0.1667, 0.8333, 0.5105], ["N", 0.0, 0.0, 0.5105], ["N", 0.1667, 0.3333, 0.5105], ["N", 0.3333, 0.6667, 0.5105], ["N", 0.3333, 0.1667, 0.5105], ["N", 0.5, 0.5, 0.5105], ["N", 0.6667, 0.8333, 0.5105], ["N", 0.5, 0.0, 0.5105], ["N", 0.6667, 0.3333, 0.5105], ["N", 0.8333, 0.6667, 0.5105], ["N", 0.8333, 0.1667, 0.5105], ["Ga", 0.0, 0.5, 0.4702], ["Ga", 0.1667, 0.8333, 0.4702], ["Ga", 0.0, 0.0, 0.4702], ["Ga", 0.1667, 0.3333, 0.4702], ["Ga", 0.3333, 0.6667, 0.4702], ["Ga", 0.3333, 0.1667, 0.4702], ["Ga", 0.5, 0.5, 0.4702], ["Ga", 0.6667, 0.8333, 0.4702], ["Ga", 0.5, 0.0, 0.4702], ["Ga", 0.6667, 0.3333, 0.4702], ["Ga", 0.8333, 0.6667, 0.4702], ["Ga", 0.8333, 0.1667, 0.4702], ["N", 0.1667, 0.6667, 0.4571], ["N", 0.3333, 1.0, 0.4571], ["N", 0.1667, 0.1667, 0.4571], ["N", 0.3333, 0.5, 0.4571], ["N", 0.5, 0.8333, 0.4571], ["N", 0.5, 0.3333, 0.4571], ["N", 0.6667, 0.6667, 0.4571], ["N", 0.8333, 1.0, 0.4571], ["N", 0.6667, 0.1667, 0.4571], ["N", 0.8333, 0.5, 0.4571], ["N", 0.0, 0.8333, 0.4571], ["N", 1.0, 0.3333, 0.4571], ["Ga", 0.1667, 0.6667, 0.4168], ["Ga", 0.3333, 1.0, 0.4168], ["Ga", 0.1667, 0.1667, 0.4168], ["Ga", 0.3333, 0.5, 0.4168], ["Ga", 0.5, 0.8333, 0.4168], ["Ga", 0.5, 0.3333, 0.4168], ["Ga", 0.6667, 0.6667, 0.4168], ["Ga", 0.8333, 1.0, 0.4168], ["Ga", 0.6667, 0.1667, 0.4168], ["Ga", 0.8333, 0.5, 0.4168], ["Ga", 0.0, 0.8333, 0.4168], ["Ga", 1.0, 0.3333, 0.4168], ["N", 0.0, 0.5, 0.4036], ["N", 0.1667, 0.8333, 0.4036], ["N", 0.0, 0.0, 0.4036], ["N", 0.1667, 0.3333, 0.4036], ["N", 0.3333, 0.6667, 0.4036], ["N", 0.3333, 0.1667, 0.4036], ["N", 0.5, 0.5, 0.4036], ["N", 0.6667, 0.8333, 0.4036], ["N", 0.5, 0.0, 0.4036], ["N", 0.6667, 0.3333, 0.4036], ["N", 0.8333, 0.6667, 0.4036], ["N", 0.8333, 0.1667, 0.4036], ["Ga", 0.0, 0.5, 0.3634], ["Ga", 0.1667, 0.8333, 0.3634], ["Ga", 0.0, 0.0, 0.3634], ["Ga", 0.1667, 0.3333, 0.3634], ["Ga", 0.3333, 0.6667, 0.3634], ["Ga", 0.3333, 0.1667, 0.3634], ["Ga", 0.5, 0.5, 0.3634], ["Ga", 0.6667, 0.8333, 0.3634], ["Ga", 0.5, 0.0, 0.3634], ["Ga", 0.6667, 0.3333, 0.3634], ["Ga", 0.8333, 0.6667, 0.3634], ["Ga", 0.8333, 0.1667, 0.3634], ["N", 0.1667, 0.6667, 0.3502], ["N", 0.3333, 1.0, 0.3502], ["N", 0.1667, 0.1667, 0.3502], ["N", 0.3333, 0.5, 0.3502], ["N", 0.5, 0.8333, 0.3502], ["N", 0.5, 0.3333, 0.3502], ["N", 0.6667, 0.6667, 0.3502], ["N", 0.8333, 1.0, 0.3502], ["N", 0.6667, 0.1667, 0.3502], ["N", 0.8333, 0.5, 0.3502], ["N", 0.0, 0.8333, 0.3502], ["N", 1.0, 0.3333, 0.3502], ["H", 0.3333, 1.0, 0.3292], ["H", 0.1667, 0.1667, 0.3292], ["H", 0.3333, 0.5, 0.3292], ["H", 0.5, 0.8333, 0.3292], ["H", 0.6667, 0.6667, 0.3292], ["H", 0.6667, 0.1667, 0.3292], ["H", 0.8333, 0.5, 0.3292], ["H", 0.0, 0.8333, 0.3292], ["H", 1.0, 0.3333, 0.3292], ["Ga", 0.9966, 0.4984, 0.9989], ["Ga", 0.1657, 0.8329, 0.0061], ["Ga", 0.9988, 0.0045, 0.0005], ["Ga", 0.1679, 0.3355, 0.0009], ["Ga", 0.3366, 0.6658, 0.9992], ["Ga", 0.3365, 0.172, 0.9997], ["Ga", 0.5015, 0.4977, 0.0014], ["Ga", 0.6686, 0.8309, 0.0013], ["Ga", 0.5027, 0.9997, 0.0004], ["Ga", 0.6667, 0.3344, 0.008], ["Ga", 0.835, 0.6654, 0.9989], ["Ga", 0.8311, 0.1621, 0.0013], ["N", 0.1673, 0.6651, 0.0123], ["N", 0.3347, 0.0016, 0.012], ["N", 0.1684, 0.1684, 0.0129], ["N", 0.3355, 0.5018, 0.0137], ["N", 0.501, 0.8327, 0.0131], ["N", 0.5001, 0.3314, 0.0156], ["N", 0.6695, 0.6645, 0.013], ["N", 0.8318, 0.9998, 0.0155], ["N", 0.6678, 0.1672, 0.014], ["N", 0.8341, 0.5004, 0.0144], ["N", 0.0001, 0.8366, 0.0129], ["N", 0.9969, 0.3321, 0.0123], ["Ga", 0.1672, 0.6649, 0.0537], ["Ga", 0.335, 0.002, 0.0537], ["Ga", 0.1666, 0.1669, 0.0533], ["Ga", 0.3338, 0.5006, 0.0536], ["Ga", 0.5004, 0.8327, 0.0533], ["Ga", 0.4987, 0.3333, 0.0551], ["Ga", 0.6673, 0.6665, 0.0533], ["Ga", 0.8331, 0.9998, 0.0544], ["Ga", 0.6674, 0.1655, 0.0546], ["Ga", 0.8352, 0.5019, 0.0544], ["Ga", 0.9983, 0.834, 0.0539], ["Ga", 0.9995, 0.333, 0.0531], ["N", 0.0, 0.5, 0.0666], ["N", 0.1667, 0.8333, 0.0666], ["N", 0.0, 0.0, 0.0666], ["N", 0.1667, 0.3333, 0.0666], ["N", 0.3333, 0.6667, 0.0666], ["N", 0.3333, 0.1667, 0.0666], ["N", 0.5, 0.5, 0.0666], ["N", 0.6667, 0.8333, 0.0666], ["N", 0.5, 0.0, 0.0666], ["N", 0.6667, 0.3333, 0.0666], ["N", 0.8333, 0.6667, 0.0666], ["N", 0.8333, 0.1667, 0.0666], ["Ga", 0.0, 0.5, 0.1068], ["Ga", 0.1667, 0.8333, 0.1068], ["Ga", 0.0, 0.0, 0.1068], ["Ga", 0.1667, 0.3333, 0.1068], ["Ga", 0.3333, 0.6667, 0.1068], ["Ga", 0.3333, 0.1667, 0.1068], ["Ga", 0.5, 0.5, 0.1068], ["Ga", 0.6667, 0.8333, 0.1068], ["Ga", 0.5, 0.0, 0.1068], ["Ga", 0.6667, 0.3333, 0.1068], ["Ga", 0.8333, 0.6667, 0.1068], ["Ga", 0.8333, 0.1667, 0.1068], ["N", 0.1667, 0.6667, 0.12], ["N", 0.3333, 1.0, 0.12], ["N", 0.1667, 0.1667, 0.12], ["N", 0.3333, 0.5, 0.12], ["N", 0.5, 0.8333, 0.12], ["N", 0.5, 0.3333, 0.12], ["N", 0.6667, 0.6667, 0.12], ["N", 0.8333, 1.0, 0.12], ["N", 0.6667, 0.1667, 0.12], ["N", 0.8333, 0.5, 0.12], ["N", 0.0, 0.8333, 0.12], ["N", 1.0, 0.3333, 0.12], ["Ga", 0.1667, 0.6667, 0.1602], ["Ga", 0.3333, 1.0, 0.1602], ["Ga", 0.1667, 0.1667, 0.1602], ["Ga", 0.3333, 0.5, 0.1602], ["Ga", 0.5, 0.8333, 0.1602], ["Ga", 0.5, 0.3333, 0.1602], ["Ga", 0.6667, 0.6667, 0.1602], ["Ga", 0.8333, 1.0, 0.1602], ["Ga", 0.6667, 0.1667, 0.1602], ["Ga", 0.8333, 0.5, 0.1602], ["Ga", 0.0, 0.8333, 0.1602], ["Ga", 1.0, 0.3333, 0.1602], ["N", 0.0, 0.5, 0.1734], ["N", 0.1667, 0.8333, 0.1734], ["N", 0.0, 0.0, 0.1734], ["N", 0.1667, 0.3333, 0.1734], ["N", 0.3333, 0.6667, 0.1734], ["N", 0.3333, 0.1667, 0.1734], ["N", 0.5, 0.5, 0.1734], ["N", 0.6667, 0.8333, 0.1734], ["N", 0.5, 0.0, 0.1734], ["N", 0.6667, 0.3333, 0.1734], ["N", 0.8333, 0.6667, 0.1734], ["N", 0.8333, 0.1667, 0.1734], ["Ga", 0.0, 0.5, 0.2137], ["Ga", 0.1667, 0.8333, 0.2137], ["Ga", 0.0, 0.0, 0.2137], ["Ga", 0.1667, 0.3333, 0.2137], ["Ga", 0.3333, 0.6667, 0.2137], ["Ga", 0.3333, 0.1667, 0.2137], ["Ga", 0.5, 0.5, 0.2137], ["Ga", 0.6667, 0.8333, 0.2137], ["Ga", 0.5, 0.0, 0.2137], ["Ga", 0.6667, 0.3333, 0.2137], ["Ga", 0.8333, 0.6667, 0.2137], ["Ga", 0.8333, 0.1667, 0.2137], ["N", 0.1667, 0.6667, 0.2268], ["N", 0.3333, 1.0, 0.2268], ["N", 0.1667, 0.1667, 0.2268], ["N", 0.3333, 0.5, 0.2268], ["N", 0.5, 0.8333, 0.2268], ["N", 0.5, 0.3333, 0.2268], ["N", 0.6667, 0.6667, 0.2268], ["N", 0.8333, 1.0, 0.2268], ["N", 0.6667, 0.1667, 0.2268], ["N", 0.8333, 0.5, 0.2268], ["N", 0.0, 0.8333, 0.2268], ["N", 1.0, 0.3333, 0.2268], ["H", 0.3333, 1.0, 0.2478], ["H", 0.1667, 0.1667, 0.2478], ["H", 0.3333, 0.5, 0.2478], ["H", 0.5, 0.8333, 0.2478], ["H", 0.6667, 0.6667, 0.2478], ["H", 0.6667, 0.1667, 0.2478], ["H", 0.8333, 0.5, 0.2478], ["H", 0.0, 0.8333, 0.2478], ["H", 1.0, 0.3333, 0.2478], ["O", 0.9784, 0.509, 0.9621], ["B", 0.7246, 0.2427, 0.8393], ["B", 0.2649, 0.7322, 0.8214], ["O", 0.6387, 0.9974, 0.9233], ["B", 0.0473, 0.7562, 0.8667], ["O", 0.2779, 0.9658, 0.7065], ["N", 0.8596, 0.4713, 0.6643], ["N", 0.5034, 0.3778, 0.6511], ["O", 0.501, 0.6455, 0.7014], ["O", 0.9498, 0.7081, 0.645], ["O", 0.1137, 0.3269, 0.9173], ["O", 0.306, 0.649, 0.6821], ["B", 0.8485, 0.6355, 0.7353], ["O", 0.5968, 0.6771, 0.801], ["O", 0.8418, 0.7525, 0.7345], ["O", 0.7211, 0.1465, 0.7415], ["O", 0.6513, 0.2877, 0.6129], ["O", 0.7648, 0.6159, 0.6801], ["B", 0.4121, 0.3308, 0.6274], ["N", 0.0392, 0.9481, 0.7116], ["B", 0.9847, 0.5604, 0.9001], ["O", 0.6439, 0.9979, 0.7029], ["B", 0.4589, 0.5632, 0.725], ["O", 0.5988, 0.8743, 0.8224], ["O", 0.5162, 0.1084, 0.7183], ["N", 0.6225, 0.0914, 0.8425], ["B", 0.7511, 0.4543, 0.7742], ["B", 0.8258, 0.72, 0.843], ["N", 0.2391, 0.3987, 0.8002], ["B", 0.9321, 0.5902, 0.9497], ["B", 0.1929, 0.4014, 0.9386], ["B", 0.9426, 0.1776, 0.6645], ["N", 0.9776, 0.9093, 0.6174], ["N", 0.8959, 0.0841, 0.8469], ["B", 0.5931, 0.9949, 0.8196], ["O", 0.5351, 0.0256, 0.9637], ["O", 0.174, 0.3752, 0.9647], ["B", 0.6437, 0.0358, 0.9499], ["B", 0.5634, 0.9661, 0.6764], ["B", 0.9994, 0.3194, 0.7335], ["O", 0.732, 0.322, 0.7708], ["B", 0.5549, 0.0502, 0.869], ["O", 0.4518, 0.9787, 0.6762], ["B", 0.3918, 0.4552, 0.9114], ["O", 0.963, 0.0329, 0.9648], ["B", 0.9006, 0.8761, 0.7196], ["O", 0.3944, 0.433, 0.8391], ["N", 0.7715, 0.8129, 0.8356], ["B", 0.222, 0.5077, 0.7953], ["N", 0.9689, 0.3178, 0.6549], ["O", 0.1798, 0.8632, 0.8716], ["O", 0.3602, 0.991, 0.7681], ["B", 0.7328, 0.4734, 0.8265], ["B", 0.9313, 0.221, 0.8534], ["O", 0.6848, 0.3404, 0.8359], ["B", 0.4078, 0.5728, 0.6273], ["B", 0.0503, 0.3604, 0.8964], ["O", 0.9441, 0.6105, 0.9216], ["B", 0.7881, 0.013, 0.7022], ["B", 0.3514, 0.152, 0.8215], ["B", 0.7817, 0.2845, 0.7489], ["O", 0.4479, 0.5957, 0.6545], ["O", 0.6185, 0.9219, 0.6572], ["O", 0.7582, 0.5311, 0.7524], ["B", 0.7504, 0.486, 0.6778], ["B", 0.8436, 0.3357, 0.6573], ["O", 0.0157, 0.4739, 0.6154], ["O", 0.3368, 0.6239, 0.6146], ["O", 0.1039, 0.3088, 0.6163], ["N", 0.3385, 0.083, 0.8483], ["O", 0.4582, 0.3096, 0.8724], ["B", 0.9796, 0.5142, 0.7206], ["O", 0.1675, 0.5375, 0.7716], ["B", 0.6449, 0.1779, 0.6267], ["B", 0.9249, 0.945, 0.642], ["O", 0.7041, 0.6249, 0.6343], ["B", 0.4175, 0.061, 0.6948], ["B", 0.6503, 0.7869, 0.8189], ["B", 0.1593, 0.9594, 0.708], ["B", 0.4372, 0.1787, 0.868], ["B", 0.518, 0.3031, 0.6744], ["O", 0.5195, 0.1383, 0.8827], ["N", 0.2788, 0.8514, 0.828], ["O", 0.3618, 0.2123, 0.9634], ["B", 0.302, 0.3505, 0.8176], ["O", 0.33, 0.5234, 0.9287], ["O", 0.1121, 0.656, 0.6651], ["N", 0.9132, 0.3784, 0.7348], ["N", 0.0766, 0.2631, 0.7355], ["O", 0.6403, 0.3716, 0.6897], ["O", 0.0346, 0.2929, 0.8725], ["O", 0.1009, 0.5404, 0.7077], ["B", 0.4203, 0.3418, 0.9522], ["O", 0.5004, 0.4667, 0.9651], ["O", 0.8679, 0.1296, 0.6076], ["O", 0.9601, 0.7887, 0.8523], ["O", 0.4163, 0.1738, 0.6807], ["N", 0.5266, 0.618, 0.7504], ["O", 0.3684, 0.7727, 0.7626], ["N", 0.5777, 0.0347, 0.6171], ["B", 0.4564, 0.0573, 0.7887], ["B", 0.8029, 0.6996, 0.656], ["O", 0.8791, 0.1322, 0.6895], ["B", 0.4168, 0.6277, 0.6797], ["O", 0.6357, 0.8412, 0.6145], ["O", 0.4515, 0.7609, 0.9165], ["O", 0.8031, 0.9217, 0.7167], ["B", 0.8443, 0.956, 0.8419], ["O", 0.7461, 0.577, 0.8438], ["O", 0.3326, 0.2085, 0.6156], ["B", 0.2154, 0.3414, 0.7295], ["B", 0.6097, 0.9316, 0.6284], ["B", 0.3843, 0.6696, 0.937], ["N", 0.975, 0.095, 0.6467], ["O", 0.4181, 0.4922, 0.8852], ["O", 0.277, 0.2143, 0.8168], ["B", 0.5767, 0.512, 0.6368], ["O", 0.2544, 0.614, 0.8166], ["O", 0.7173, 0.8533, 0.9645], ["O", 0.782, 0.0928, 0.9624], ["O", 0.354, 0.6941, 0.962], ["O", 0.8629, 0.2892, 0.8436], ["O", 0.1658, 0.7531, 0.758], ["O", 0.8442, 0.8424, 0.6602], ["B", 0.0352, 0.3795, 0.6286], ["O", 0.9411, 0.6123, 0.7202], ["O", 0.3971, 0.351, 0.9243], ["O", 0.7168, 0.2165, 0.6525], ["N", 0.462, 0.4806, 0.6154], ["B", 0.5346, 0.8952, 0.9075], ["B", 0.2659, 0.9319, 0.8491], ["O", 0.446, 0.1575, 0.8026], ["O", 0.7604, 0.5094, 0.7996], ["O", 0.004, 0.449, 0.9036], ["B", 0.0276, 0.814, 0.6237], ["B", 0.1722, 0.6139, 0.6846], ["B", 0.9796, 0.6079, 0.6571], ["B", 0.2263, 0.6688, 0.7627], ["B", 0.3067, 0.8569, 0.7614], ["B", 0.983, 0.1704, 0.6218], ["O", 0.5233, 0.9248, 0.8809], ["O", 0.1317, 0.8031, 0.6128], ["O", 0.8787, 0.6607, 0.9635], ["O", 0.5552, 0.0198, 0.7944], ["B", 0.4226, 0.406, 0.8643], ["N", 0.3428, 0.4264, 0.7238], ["B", 0.5596, 0.6498, 0.775], ["B", 0.8259, 0.9852, 0.9615], ["B", 0.6211, 0.0867, 0.7216], ["O", 0.0042, 0.6233, 0.8752]]}, "structure_after_r2scan": {"lattice_angstrom": [[9.567, 5.524, 0.0], [-9.567, 5.524, 0.0], [0.0, 0.0, 48.622]], "sites_fractional": [["Ga", 0.0054, 0.5019, 0.5772], ["Ga", 0.1708, 0.8359, 0.5762], ["Ga", 0.9956, 0.9898, 0.5801], ["Ga", 0.1619, 0.3329, 0.5759], ["Ga", 0.3352, 0.6651, 0.5775], ["Ga", 0.3347, 0.1739, 0.5789], ["Ga", 0.4969, 0.4995, 0.5765], ["Ga", 0.6644, 0.84, 0.5783], ["Ga", 0.512, 0.0081, 0.5805], ["Ga", 0.6662, 0.3281, 0.576], ["Ga", 0.8327, 0.6694, 0.5722], ["Ga", 0.8363, 0.1636, 0.5725], ["N", 0.1705, 0.6683, 0.5641], ["N", 0.3404, 0.0075, 0.5663], ["N", 0.1613, 0.1631, 0.5655], ["N", 0.3296, 0.4961, 0.5631], ["N", 0.4965, 0.8355, 0.5642], ["N", 0.5025, 0.3361, 0.5636], ["N", 0.6646, 0.6697, 0.5648], ["N", 0.8342, 0.9917, 0.5626], ["N", 0.6712, 0.1669, 0.5619], ["N", 0.8354, 0.5016, 0.5651], ["N", 0.0015, 0.8321, 0.5625], ["N", 0.001, 0.3369, 0.562], ["Ga", 0.1678, 0.667, 0.524], ["Ga", 0.336, 0.0021, 0.5251], ["Ga", 0.1654, 0.1655, 0.5247], ["Ga", 0.3322, 0.4995, 0.5235], ["Ga", 0.4993, 0.8344, 0.5244], ["Ga", 0.4997, 0.3333, 0.5238], ["Ga", 0.6652, 0.6678, 0.5237], ["Ga", 0.8337, 0.9974, 0.5235], ["Ga", 0.6662, 0.1656, 0.5229], ["Ga", 0.8339, 0.4991, 0.5237], ["Ga", 0.0012, 0.8349, 0.523], ["Ga", 0.0006, 0.3342, 0.5228], ["N", 0.0, 0.5, 0.5105], ["N", 0.1667, 0.8333, 0.5105], ["N", 0.0, 0.0, 0.5105], ["N", 0.1667, 0.3333, 0.5105], ["N", 0.3333, 0.6667, 0.5105], ["N", 0.3333, 0.1667, 0.5105], ["N", 0.5, 0.5, 0.5105], ["N", 0.6667, 0.8333, 0.5105], ["N", 0.5, 0.0, 0.5105], ["N", 0.6667, 0.3333, 0.5105], ["N", 0.8333, 0.6667, 0.5105], ["N", 0.8333, 0.1667, 0.5105], ["Ga", 0.0, 0.5, 0.4702], ["Ga", 0.1667, 0.8333, 0.4702], ["Ga", 0.0, 0.0, 0.4702], ["Ga", 0.1667, 0.3333, 0.4702], ["Ga", 0.3333, 0.6667, 0.4702], ["Ga", 0.3333, 0.1667, 0.4702], ["Ga", 0.5, 0.5, 0.4702], ["Ga", 0.6667, 0.8333, 0.4702], ["Ga", 0.5, 0.0, 0.4702], ["Ga", 0.6667, 0.3333, 0.4702], ["Ga", 0.8333, 0.6667, 0.4702], ["Ga", 0.8333, 0.1667, 0.4702], ["N", 0.1667, 0.6667, 0.4571], ["N", 0.3333, 1.0, 0.4571], ["N", 0.1667, 0.1667, 0.4571], ["N", 0.3333, 0.5, 0.4571], ["N", 0.5, 0.8333, 0.4571], ["N", 0.5, 0.3333, 0.4571], ["N", 0.6667, 0.6667, 0.4571], ["N", 0.8333, 1.0, 0.4571], ["N", 0.6667, 0.1667, 0.4571], ["N", 0.8333, 0.5, 0.4571], ["N", 0.0, 0.8333, 0.4571], ["N", 1.0, 0.3333, 0.4571], ["Ga", 0.1667, 0.6667, 0.4168], ["Ga", 0.3333, 1.0, 0.4168], ["Ga", 0.1667, 0.1667, 0.4168], ["Ga", 0.3333, 0.5, 0.4168], ["Ga", 0.5, 0.8333, 0.4168], ["Ga", 0.5, 0.3333, 0.4168], ["Ga", 0.6667, 0.6667, 0.4168], ["Ga", 0.8333, 1.0, 0.4168], ["Ga", 0.6667, 0.1667, 0.4168], ["Ga", 0.8333, 0.5, 0.4168], ["Ga", 0.0, 0.8333, 0.4168], ["Ga", 1.0, 0.3333, 0.4168], ["N", 0.0, 0.5, 0.4036], ["N", 0.1667, 0.8333, 0.4036], ["N", 0.0, 0.0, 0.4036], ["N", 0.1667, 0.3333, 0.4036], ["N", 0.3333, 0.6667, 0.4036], ["N", 0.3333, 0.1667, 0.4036], ["N", 0.5, 0.5, 0.4036], ["N", 0.6667, 0.8333, 0.4036], ["N", 0.5, 0.0, 0.4036], ["N", 0.6667, 0.3333, 0.4036], ["N", 0.8333, 0.6667, 0.4036], ["N", 0.8333, 0.1667, 0.4036], ["Ga", 0.0, 0.5, 0.3634], ["Ga", 0.1667, 0.8333, 0.3634], ["Ga", 0.0, 0.0, 0.3634], ["Ga", 0.1667, 0.3333, 0.3634], ["Ga", 0.3333, 0.6667, 0.3634], ["Ga", 0.3333, 0.1667, 0.3634], ["Ga", 0.5, 0.5, 0.3634], ["Ga", 0.6667, 0.8333, 0.3634], ["Ga", 0.5, 0.0, 0.3634], ["Ga", 0.6667, 0.3333, 0.3634], ["Ga", 0.8333, 0.6667, 0.3634], ["Ga", 0.8333, 0.1667, 0.3634], ["N", 0.1667, 0.6667, 0.3502], ["N", 0.3333, 1.0, 0.3502], ["N", 0.1667, 0.1667, 0.3502], ["N", 0.3333, 0.5, 0.3502], ["N", 0.5, 0.8333, 0.3502], ["N", 0.5, 0.3333, 0.3502], ["N", 0.6667, 0.6667, 0.3502], ["N", 0.8333, 1.0, 0.3502], ["N", 0.6667, 0.1667, 0.3502], ["N", 0.8333, 0.5, 0.3502], ["N", 0.0, 0.8333, 0.3502], ["N", 1.0, 0.3333, 0.3502], ["H", 0.3333, 1.0, 0.3292], ["H", 0.1667, 0.1667, 0.3292], ["H", 0.3333, 0.5, 0.3292], ["H", 0.5, 0.8333, 0.3292], ["H", 0.6667, 0.6667, 0.3292], ["H", 0.6667, 0.1667, 0.3292], ["H", 0.8333, 0.5, 0.3292], ["H", 0.0, 0.8333, 0.3292], ["H", 1.0, 0.3333, 0.3292], ["Ga", 0.9955, 0.4996, 0.9981], ["Ga", 0.1654, 0.8324, 0.0045], ["Ga", 0.9987, 0.0043, 0.9999], ["Ga", 0.1669, 0.3362, 0.9992], ["Ga", 0.335, 0.6677, 0.9992], ["Ga", 0.3349, 0.1701, 0.9996], ["Ga", 0.5007, 0.4958, 0.0004], ["Ga", 0.6677, 0.8309, 0.0009], ["Ga", 0.5026, 0.9999, 0.9996], ["Ga", 0.6659, 0.3343, 0.0069], ["Ga", 0.8335, 0.6653, 0.9989], ["Ga", 0.831, 0.1629, 0.0007], ["N", 0.1657, 0.6647, 0.0126], ["N", 0.3348, 0.0008, 0.012], ["N", 0.1671, 0.1692, 0.0125], ["N", 0.3348, 0.5017, 0.0127], ["N", 0.5009, 0.8334, 0.0131], ["N", 0.4989, 0.3305, 0.0154], ["N", 0.6674, 0.6638, 0.0127], ["N", 0.8319, 0.0003, 0.0151], ["N", 0.6679, 0.1674, 0.0137], ["N", 0.8332, 0.5004, 0.0143], ["N", 0.9999, 0.8366, 0.0127], ["N", 0.9968, 0.3333, 0.0119], ["Ga", 0.1667, 0.665, 0.0535], ["Ga", 0.3347, 0.0015, 0.0534], ["Ga", 0.1663, 0.1673, 0.0529], ["Ga", 0.3334, 0.5002, 0.053], ["Ga", 0.5003, 0.833, 0.0532], ["Ga", 0.4987, 0.3333, 0.0548], ["Ga", 0.6669, 0.6662, 0.0531], ["Ga", 0.8331, 1.0, 0.0541], ["Ga", 0.6673, 0.1656, 0.0543], ["Ga", 0.835, 0.5016, 0.0542], ["Ga", 0.9987, 0.8341, 0.0535], ["Ga", 0.9995, 0.3333, 0.0527], ["N", 0.0, 0.5, 0.0666], ["N", 0.1667, 0.8333, 0.0666], ["N", 0.0, 0.0, 0.0666], ["N", 0.1667, 0.3333, 0.0666], ["N", 0.3333, 0.6667, 0.0666], ["N", 0.3333, 0.1667, 0.0666], ["N", 0.5, 0.5, 0.0666], ["N", 0.6667, 0.8333, 0.0666], ["N", 0.5, 0.0, 0.0666], ["N", 0.6667, 0.3333, 0.0666], ["N", 0.8333, 0.6667, 0.0666], ["N", 0.8333, 0.1667, 0.0666], ["Ga", 0.0, 0.5, 0.1068], ["Ga", 0.1667, 0.8333, 0.1068], ["Ga", 0.0, 0.0, 0.1068], ["Ga", 0.1667, 0.3333, 0.1068], ["Ga", 0.3333, 0.6667, 0.1068], ["Ga", 0.3333, 0.1667, 0.1068], ["Ga", 0.5, 0.5, 0.1068], ["Ga", 0.6667, 0.8333, 0.1068], ["Ga", 0.5, 0.0, 0.1068], ["Ga", 0.6667, 0.3333, 0.1068], ["Ga", 0.8333, 0.6667, 0.1068], ["Ga", 0.8333, 0.1667, 0.1068], ["N", 0.1667, 0.6667, 0.12], ["N", 0.3333, 1.0, 0.12], ["N", 0.1667, 0.1667, 0.12], ["N", 0.3333, 0.5, 0.12], ["N", 0.5, 0.8333, 0.12], ["N", 0.5, 0.3333, 0.12], ["N", 0.6667, 0.6667, 0.12], ["N", 0.8333, 1.0, 0.12], ["N", 0.6667, 0.1667, 0.12], ["N", 0.8333, 0.5, 0.12], ["N", 0.0, 0.8333, 0.12], ["N", 1.0, 0.3333, 0.12], ["Ga", 0.1667, 0.6667, 0.1602], ["Ga", 0.3333, 1.0, 0.1602], ["Ga", 0.1667, 0.1667, 0.1602], ["Ga", 0.3333, 0.5, 0.1602], ["Ga", 0.5, 0.8333, 0.1602], ["Ga", 0.5, 0.3333, 0.1602], ["Ga", 0.6667, 0.6667, 0.1602], ["Ga", 0.8333, 1.0, 0.1602], ["Ga", 0.6667, 0.1667, 0.1602], ["Ga", 0.8333, 0.5, 0.1602], ["Ga", 0.0, 0.8333, 0.1602], ["Ga", 1.0, 0.3333, 0.1602], ["N", 0.0, 0.5, 0.1734], ["N", 0.1667, 0.8333, 0.1734], ["N", 0.0, 0.0, 0.1734], ["N", 0.1667, 0.3333, 0.1734], ["N", 0.3333, 0.6667, 0.1734], ["N", 0.3333, 0.1667, 0.1734], ["N", 0.5, 0.5, 0.1734], ["N", 0.6667, 0.8333, 0.1734], ["N", 0.5, 0.0, 0.1734], ["N", 0.6667, 0.3333, 0.1734], ["N", 0.8333, 0.6667, 0.1734], ["N", 0.8333, 0.1667, 0.1734], ["Ga", 0.0, 0.5, 0.2137], ["Ga", 0.1667, 0.8333, 0.2137], ["Ga", 0.0, 0.0, 0.2137], ["Ga", 0.1667, 0.3333, 0.2137], ["Ga", 0.3333, 0.6667, 0.2137], ["Ga", 0.3333, 0.1667, 0.2137], ["Ga", 0.5, 0.5, 0.2137], ["Ga", 0.6667, 0.8333, 0.2137], ["Ga", 0.5, 0.0, 0.2137], ["Ga", 0.6667, 0.3333, 0.2137], ["Ga", 0.8333, 0.6667, 0.2137], ["Ga", 0.8333, 0.1667, 0.2137], ["N", 0.1667, 0.6667, 0.2268], ["N", 0.3333, 1.0, 0.2268], ["N", 0.1667, 0.1667, 0.2268], ["N", 0.3333, 0.5, 0.2268], ["N", 0.5, 0.8333, 0.2268], ["N", 0.5, 0.3333, 0.2268], ["N", 0.6667, 0.6667, 0.2268], ["N", 0.8333, 1.0, 0.2268], ["N", 0.6667, 0.1667, 0.2268], ["N", 0.8333, 0.5, 0.2268], ["N", 0.0, 0.8333, 0.2268], ["N", 1.0, 0.3333, 0.2268], ["H", 0.3333, 1.0, 0.2478], ["H", 0.1667, 0.1667, 0.2478], ["H", 0.3333, 0.5, 0.2478], ["H", 0.5, 0.8333, 0.2478], ["H", 0.6667, 0.6667, 0.2478], ["H", 0.6667, 0.1667, 0.2478], ["H", 0.8333, 0.5, 0.2478], ["H", 0.0, 0.8333, 0.2478], ["H", 1.0, 0.3333, 0.2478], ["O", 0.9776, 0.5161, 0.9615], ["B", 0.7146, 0.2336, 0.8422], ["B", 0.2543, 0.7359, 0.8274], ["O", 0.6418, 0.0039, 0.9225], ["B", 0.0453, 0.7774, 0.8649], ["O", 0.2817, 0.9833, 0.7059], ["N", 0.8667, 0.4879, 0.6642], ["N", 0.5128, 0.3921, 0.6508], ["O", 0.5128, 0.6856, 0.701], ["O", 0.9529, 0.7236, 0.6453], ["O", 0.1106, 0.4054, 0.9168], ["O", 0.3216, 0.6828, 0.6782], ["B", 0.8927, 0.6827, 0.7415], ["O", 0.5715, 0.6733, 0.8006], ["O", 0.8658, 0.7861, 0.7367], ["O", 0.7373, 0.186, 0.7395], ["O", 0.6594, 0.3, 0.6125], ["O", 0.7663, 0.6293, 0.6795], ["B", 0.4199, 0.3433, 0.6278], ["N", 0.0462, 0.9762, 0.7093], ["B", 0.9664, 0.568, 0.8982], ["O", 0.6523, 0.0228, 0.7033], ["B", 0.4824, 0.5878, 0.7219], ["O", 0.5694, 0.8572, 0.8267], ["O", 0.5212, 0.1304, 0.7181], ["N", 0.6084, 0.0848, 0.8453], ["B", 0.8233, 0.5036, 0.7797], ["B", 0.8084, 0.7116, 0.8414], ["N", 0.2159, 0.3977, 0.8062], ["B", 0.9261, 0.5939, 0.9493], ["B", 0.1871, 0.4216, 0.9387], ["B", 0.9527, 0.1952, 0.6654], ["N", 0.9827, 0.9241, 0.6176], ["N", 0.8858, 0.0706, 0.848], ["B", 0.586, 0.9881, 0.823], ["O", 0.5382, 0.0298, 0.9631], ["O", 0.1549, 0.3586, 0.9627], ["B", 0.6471, 0.0405, 0.9492], ["B", 0.57, 0.9845, 0.6774], ["B", 0.0325, 0.3565, 0.731], ["O", 0.7587, 0.3778, 0.7656], ["B", 0.5282, 0.0462, 0.8703], ["O", 0.4589, 0.9978, 0.6764], ["B", 0.3939, 0.4615, 0.9142], ["O", 0.9592, 0.0248, 0.964], ["B", 0.9126, 0.9028, 0.7202], ["O", 0.3793, 0.4539, 0.8437], ["N", 0.7502, 0.8011, 0.8352], ["B", 0.1915, 0.506, 0.8058], ["N", 0.977, 0.3337, 0.6546], ["O", 0.1715, 0.896, 0.867], ["O", 0.3905, 0.9821, 0.7659], ["B", 0.7502, 0.4677, 0.8296], ["B", 0.9096, 0.2, 0.857], ["O", 0.6789, 0.3355, 0.8402], ["B", 0.4145, 0.5852, 0.6277], ["B", 0.0097, 0.3649, 0.8967], ["O", 0.9392, 0.6181, 0.9215], ["B", 0.7946, 0.0351, 0.7032], ["B", 0.383, 0.185, 0.8164], ["B", 0.807, 0.3255, 0.7465], ["O", 0.4568, 0.6094, 0.6546], ["O", 0.6219, 0.9357, 0.658], ["O", 0.8672, 0.6284, 0.7678], ["B", 0.7569, 0.5019, 0.6782], ["B", 0.8523, 0.3528, 0.6576], ["O", 0.0225, 0.4864, 0.6146], ["O", 0.342, 0.6337, 0.6144], ["O", 0.1101, 0.3217, 0.6159], ["N", 0.3357, 0.1073, 0.8426], ["O", 0.4497, 0.3194, 0.8725], ["B", 0.0036, 0.5499, 0.7211], ["O", 0.1275, 0.537, 0.7835], ["B", 0.6518, 0.1913, 0.6272], ["B", 0.9308, 0.9607, 0.6426], ["O", 0.7105, 0.6388, 0.6332], ["B", 0.4225, 0.0794, 0.695], ["B", 0.6245, 0.7755, 0.8203], ["B", 0.1654, 0.9821, 0.7077], ["B", 0.4202, 0.1878, 0.8655], ["B", 0.5252, 0.3199, 0.675], ["O", 0.4826, 0.1299, 0.8817], ["N", 0.2794, 0.8637, 0.8267], ["O", 0.3535, 0.2016, 0.9631], ["B", 0.3148, 0.3771, 0.8197], ["O", 0.3389, 0.5297, 0.9327], ["O", 0.1197, 0.675, 0.6632], ["N", 0.9436, 0.4105, 0.7333], ["N", 0.119, 0.3116, 0.7297], ["O", 0.6479, 0.3861, 0.6899], ["O", 0.9922, 0.2596, 0.8801], ["O", 0.1274, 0.5896, 0.7079], ["B", 0.4101, 0.331, 0.9519], ["O", 0.5, 0.4557, 0.9645], ["O", 0.8775, 0.1378, 0.6073], ["O", 0.9442, 0.7847, 0.8499], ["O", 0.4211, 0.1905, 0.6802], ["N", 0.5406, 0.6316, 0.7484], ["O", 0.3546, 0.7463, 0.7754], ["N", 0.5842, 0.0478, 0.6172], ["B", 0.4772, 0.0556, 0.7877], ["B", 0.8069, 0.7137, 0.6558], ["O", 0.8866, 0.1528, 0.6899], ["B", 0.4298, 0.6575, 0.6787], ["O", 0.6377, 0.8531, 0.6149], ["O", 0.4598, 0.7649, 0.9186], ["O", 0.8093, 0.9424, 0.7174], ["B", 0.8286, 0.9416, 0.8429], ["O", 0.7288, 0.5695, 0.8409], ["O", 0.3391, 0.2221, 0.6153], ["B", 0.2557, 0.3737, 0.7233], ["B", 0.6131, 0.944, 0.6293], ["B", 0.3855, 0.676, 0.9384], ["N", 0.9828, 0.1104, 0.6474], ["O", 0.4332, 0.5111, 0.8892], ["O", 0.3613, 0.2907, 0.81], ["B", 0.5837, 0.5253, 0.6368], ["O", 0.2306, 0.6089, 0.8276], ["O", 0.7105, 0.8545, 0.9639], ["O", 0.7853, 0.0959, 0.9617], ["O", 0.3417, 0.7003, 0.9623], ["O", 0.8521, 0.2732, 0.8446], ["O", 0.179, 0.7528, 0.7578], ["O", 0.8458, 0.8562, 0.6598], ["B", 0.0437, 0.395, 0.6286], ["O", 0.9434, 0.6307, 0.7215], ["O", 0.3766, 0.3415, 0.9249], ["O", 0.7261, 0.2325, 0.6524], ["N", 0.4675, 0.4928, 0.6153], ["B", 0.5291, 0.8989, 0.9084], ["B", 0.2619, 0.955, 0.8447], ["O", 0.4603, 0.1583, 0.7982], ["O", 0.8355, 0.4986, 0.8075], ["O", 0.9356, 0.4319, 0.8955], ["B", 0.0308, 0.8277, 0.6242], ["B", 0.1896, 0.649, 0.6835], ["B", 0.9851, 0.6245, 0.6573], ["B", 0.2095, 0.6605, 0.7718], ["B", 0.3198, 0.8438, 0.765], ["B", 0.9902, 0.1836, 0.6226], ["O", 0.4939, 0.9221, 0.8836], ["O", 0.1319, 0.8131, 0.6125], ["O", 0.866, 0.6579, 0.9631], ["O", 0.5779, 0.0256, 0.7964], ["B", 0.4215, 0.4227, 0.8669], ["N", 0.3849, 0.4448, 0.716], ["B", 0.5507, 0.6538, 0.774], ["B", 0.8237, 0.9837, 0.9611], ["B", 0.6309, 0.1168, 0.7214], ["O", 0.0193, 0.6531, 0.8761]]}, "definitions": "The barrier for holes is the channel's valence edge less the insulator's, and that for electrons is the insulator's conduction edge less the channel's. By our own rule, the glass's valence edge passes over one filled level for every 20 anions, which in oxides usually puts it 0.2 to 0.7 eV under the highest, and with nitrogen can put it further. Its conduction edge passes over up to as many empty levels that are spread over fewer than ten atoms.", "run_times": ["r²SCAN and HSE06 on the channel's crystal (4 atoms): 11 s on 16 vCPUs (Intel Xeon).", "melt, quench and vibrations of the glass with PET-MAD, 6 runs (137 atoms): 1,628 to 3,449 s each on 4 vCPUs (AMD EPYC, Intel Xeon).", "r²SCAN relaxation of the glass in the DFT code, 6 runs (137 atoms): 357 to 791 s each on 16 vCPUs (AMD EPYC, Intel Xeon).", "levels of the glass in the DFT code, once with HSE06 and twice with dielectric-dependent PBE0, 6 runs (137 atoms): 206 to 301 s each on 16 vCPUs (AMD EPYC).", "melt and quench of the insulator on the channel with PET-MAD, 10 runs (318 atoms): 726 to 1,515 s each on 16 vCPUs (AMD EPYC, Intel Xeon).", "r²SCAN relaxation of the stack in the DFT code, 10 runs (408 atoms): 439 to 1,673 s each on 16 vCPUs (AMD EPYC, Intel Xeon)."]}